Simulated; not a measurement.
{"material": "Hf2Zn", "space_group": "I4/mmm (139)", "method": "Plane-wave PAW DFT in our DFT code, on a perfect, fully ordered crystal, which may really be disordered, or stable only at another pressure or temperature. The main method, r²SCAN, relaxed it at 0 K within its space group, and searched its primitive cell for a lower electronic or magnetic state. Its Fermi surface is in r²SCAN, PBEsol, LAK (the meta-GGA of Lebeda, Aschebrock and Kümmel), HSE06 and r²SCAN with spin–orbit coupling, all from that structure and any moments, with no further search. Spin–orbit coupling is left out unless it's named. The interpolated bands were cut into sheets at a row of energies, for a thermal mean at 295 K, and Chambers's formula was summed over the electrons' semiclassical orbits on them, without magnetic breakdown. Except in any section on phonons, the scattering isn't calculated. Every state is assumed to have either the same mean free path λ or the same relaxation time, whose size then cancels from the weak-field Hall coefficient.", "definitions": "The Hall tensor R is that of E = (R B) × J, and is negative for electrons. Its mean is a third of its trace. The Hall density is 1/|eR|, from that mean, and counts the carriers only for a single round pocket. ρλ is the resistivity times an equal path, and its mean is that of the mean conductivity. The Hall mobility is the size of the mean R over the mean resistivity, so in an anisotropic metal it mixes directions. It's left out where the anisotropy is extreme, or puts it above the mobility for every choice of axes. The ballistic conductance is per area of the named plane. x lies along a, y in the plane of a and b, and z at right angles to both.", "tests": "Our tests, as shares of a Hall tensor's largest component (or of 0.5e-10 m³/C, if that is more), for assumed scattering: in the main method, finer meshes and sheets moved about 4,000 metals' tensors at 0 K by a median 0.3%, about one in 100 by over 10%, and the worst by 56%. Our own sum over the triangles stands in for the orbits where the usual sheets failed, where ρλ differs over tenfold between directions, or where the tensors at 0 and 295 K lie very far apart. In PBEsol, VASP with BoltzTraP2 repeated 131 cells of up to 8 atoms within a median 2.5% for equal paths and 5% for equal times, though a tenth were over about 20% off, and the worst 73%. The finer settings moved the mean transverse magnetoresistance at 100 T nm by a median 0.3% of itself and up to 20%, where it's over 0.001%. HSE06's k-mesh is twice as coarse as the others', and neither it nor the phonons' meshes were tested.", "lab_check": "Our Hall coefficients missed their lab check, which was fixed beforehand for equal paths. In 15 nonmagnetic compounds at room temperature, two of them silicides and none an aluminide, the main method's differed from the measured ones by a median 59%, with one sign wrong, and 5 of 14 elements' signs were wrong too. For equal times the compounds' differed by 57%, with no sign wrong. With the phonons' own scattering they differed by 39%, with no sign wrong, in the 14 that gave a value. Most of the measurements are of films or were read off figures, and three doubtful ones were left out. Other studies of three of our worst misses, which we looked for only afterwards, differ from those used by up to tenfold and lie nearer to ours, so these figures may overstate our errors up to twofold.", "series": ["Crystals in I4/mmm with 1 Zn and 2 X in the primitive cell: Hall coefficients", "Crystals in I4/mmm with 2 Hf and 1 X in the primitive cell: Hall coefficients"], "doubts": ["Some of these results are doubtful; see the notes after them."], "with_the_phonons'_scattering": {"method": "The linearised Boltzmann equation was solved at 295 K, at each functional's own 0 K lattice and without spin–orbit coupling, with harmonic phonons and their couplings from density-functional perturbation theory. It leaves out thermal expansion, anharmonicity, defects and all other scattering. The mean free path is ρλ over the resistivity, averaged over three axes.", "by_method": {"r²SCAN": {"Hall_coefficient_1e-10_m3_C": {"field along a": -3.3, "field along c": -2.44, "mean": -3.01}, "resistivity_uohm_cm": {"along a": 26.9, "along c": 49.5, "mean": 31.7}, "mean_free_path_nm": 4.04, "Hall_mobility_cm2_V_s": 9.5, "cell_lengths_A": [3.234, 3.234, 11.198]}, "PBEsol": {"Hall_coefficient_1e-10_m3_C": {"field along a": -3.88, "field along c": -3.0, "mean": -3.59}, "resistivity_uohm_cm": {"along a": 27.1, "along c": 46.8, "mean": 31.5}, "mean_free_path_nm": 3.88, "Hall_mobility_cm2_V_s": 11.0, "cell_lengths_A": [3.196, 3.196, 11.193]}, "RPBE": {"Hall_coefficient_1e-10_m3_C": {"field along a": -3.17, "field along c": -2.6, "mean": -2.98}, "resistivity_uohm_cm": {"along a": 28.2, "along c": 49.6, "mean": 33.0}, "mean_free_path_nm": 3.89, "Hall_mobility_cm2_V_s": 9.0, "cell_lengths_A": [3.274, 3.274, 11.429]}}, "the_resistivity's_lab_check": "This method missed its lab check. At room temperature the main method differed from the measured phonon-limited resistivities of 10 compounds by a factor of 1.6 on average (7 too low). Studies of one compound can differ by 70%. It differed from 16 less certain values, most of which include defects' resistance, by a factor of 1.9 on average (15 too low)."}, "Hall_coefficient_at_295_K_for_assumed_scattering_1e-10_m3_C": {"r²SCAN": {"equal_mean_free_paths": {"field along a": -3.03, "field along c": -1.84, "mean": -2.63}, "equal_relaxation_times": {"field along a": -3.08, "field along c": -2.39, "mean": -2.85}}, "PBEsol": {"equal_mean_free_paths": {"field along a": -3.81, "field along c": -2.0, "mean": -3.21}, "equal_relaxation_times": {"field along a": -3.82, "field along c": -2.95, "mean": -3.53}}, "LAK": {"equal_mean_free_paths": {"field along a": -2.34, "field along c": -1.6, "mean": -2.1}, "equal_relaxation_times": {"field along a": -3.11, "field along c": -1.81, "mean": -2.68}}, "HSE06": {"equal_mean_free_paths": {"field along a": -2.5, "field along c": -1.65, "mean": -2.22}, "equal_relaxation_times": {"field along a": -2.92, "field along c": -1.86, "mean": -2.57}}, "r²SCAN with spin–orbit coupling": {"equal_mean_free_paths": {"field along a": -3.62, "field along c": -1.96, "mean": -3.07}, "equal_relaxation_times": {"field along a": -3.54, "field along c": -2.34, "mean": -3.14}}}, "its_mean_for_equal_paths": {"sign": "All 5 methods with a value have it negative, though they share that assumption.", "range_across_methods_1e-10_m3_C": 1.11, "as_percent_of_their_mean_size": 42.0}, "from_that_mean": {"r²SCAN": {"sign": "as of electrons", "Hall_density_1e22_per_cm3": 2.37, "Hall_density_per_atom": 0.463, "Hall_mobility_for_each_nm_of_path_cm2_V_s": 2.07}, "PBEsol": {"sign": "as of electrons", "Hall_density_1e22_per_cm3": 1.95, "Hall_density_per_atom": 0.38, "Hall_mobility_for_each_nm_of_path_cm2_V_s": 2.57}, "LAK": {"sign": "as of electrons", "Hall_density_1e22_per_cm3": 2.98, "Hall_density_per_atom": 0.581, "Hall_mobility_for_each_nm_of_path_cm2_V_s": 1.6}, "HSE06": {"sign": "as of electrons", "Hall_density_1e22_per_cm3": 2.81, "Hall_density_per_atom": 0.549, "Hall_mobility_for_each_nm_of_path_cm2_V_s": 1.69}, "r²SCAN with spin–orbit coupling": {"sign": "as of electrons", "Hall_density_1e22_per_cm3": 2.03, "Hall_density_per_atom": 0.397, "Hall_mobility_for_each_nm_of_path_cm2_V_s": 2.37}}, "by_band_in_r²SCAN_for_equal_paths": {"about": "The bands near the Fermi level, upwards in energy, but for those with next to no part. Two that a screw axis sticks together on a face of the zone count as one.", "bands": [{"percent_of_the_conductivity": 28.6, "part_of_the_mean_Hall_coefficient_1e-10_m3_C": 0.483}, {"percent_of_the_conductivity": 71.4, "part_of_the_mean_Hall_coefficient_1e-10_m3_C": -3.11}]}, "magnetoresistance": {"about": "The rise of the resistivity in a field, in % and to no finer than 0.001, for equal paths. It depends only on the field times the path. A mean is over fields and currents along x, y and z. These values have no lab check.", "transverse_mean": {"r²SCAN": {"100 T nm": 0.62, "1000 T nm": 28.0}, "PBEsol": {"100 T nm": 0.79, "1000 T nm": 30.0}, "LAK": {"100 T nm": 0.72, "1000 T nm": 30.0}, "HSE06": {"100 T nm": 0.69, "1000 T nm": 29.0}, "r²SCAN with spin–orbit coupling": {"100 T nm": 0.68, "1000 T nm": 31.0}}, "longitudinal_mean": {"r²SCAN": {"100 T nm": 0.38, "1000 T nm": 18.0}, "PBEsol": {"100 T nm": 0.44, "1000 T nm": 19.0}, "LAK": {"100 T nm": 0.34, "1000 T nm": 16.0}, "HSE06": {"100 T nm": 0.33, "1000 T nm": 16.0}, "r²SCAN with spin–orbit coupling": {"100 T nm": 0.37, "1000 T nm": 17.0}}, "in_r²SCAN_at_100_T_nm": {"field along x": {"current along x": 0.26, "current along y": 0.33, "current along z": 1.2}, "field along y": {"current along x": 0.33, "current along y": 0.26, "current along z": 1.2}, "field along z": {"current along x": 0.32, "current along y": 0.32, "current along z": 0.61}}}, "Fermi_surface": {"r²SCAN": {"rho_lambda_1e-16_ohm_m2": {"along a": 10.6, "along c": 20.9, "mean": 12.7}, "mean_speed_1e5_m_s": 4.84, "ballistic_conductance_1e15_S_m2": {"(001)": 0.403, "(100)": 0.654, "(110)": 0.65, "(101)": 0.643, "(111)": 0.646}}, "PBEsol": {"rho_lambda_1e-16_ohm_m2": {"along a": 10.5, "along c": 20.2, "mean": 12.5}, "mean_speed_1e5_m_s": 4.53, "ballistic_conductance_1e15_S_m2": {"(001)": 0.422, "(100)": 0.673, "(110)": 0.657, "(101)": 0.66, "(111)": 0.651}}, "LAK": {"rho_lambda_1e-16_ohm_m2": {"along a": 10.8, "along c": 22.8, "mean": 13.1}, "mean_speed_1e5_m_s": 5.04, "ballistic_conductance_1e15_S_m2": {"(001)": 0.373, "(100)": 0.637, "(110)": 0.645, "(101)": 0.625, "(111)": 0.64}}, "HSE06": {"rho_lambda_1e-16_ohm_m2": {"along a": 10.8, "along c": 22.6, "mean": 13.1}, "mean_speed_1e5_m_s": 5.66, "ballistic_conductance_1e15_S_m2": {"(001)": 0.378, "(100)": 0.636, "(110)": 0.64, "(101)": 0.623, "(111)": 0.636}}, "r²SCAN with spin–orbit coupling": {"rho_lambda_1e-16_ohm_m2": {"along a": 10.6, "along c": 22.9, "mean": 12.9}, "mean_speed_1e5_m_s": 4.71, "ballistic_conductance_1e15_S_m2": {"(001)": 0.38, "(100)": 0.652, "(110)": 0.649, "(101)": 0.637, "(111)": 0.643}}}, "at_0_K": {"Hall_coefficient_1e-10_m3_C": {"r²SCAN": {"equal_mean_free_paths": {"field along a": -3.0, "field along c": -1.84, "mean": -2.61}, "equal_relaxation_times": {"field along a": -2.98, "field along c": -2.37, "mean": -2.77}}}, "largest_change_of_a_component_with_finer_meshes_and_sheets_in_r²SCAN": {"equal_mean_free_paths": {"1e-10_m3_C": 0.005, "percent_of_the_largest_component": 0.2}, "equal_relaxation_times": {"1e-10_m3_C": 0.007, "percent_of_the_largest_component": 0.2}}}, "copper_calculated_likewise": {"Hall_coefficient_at_295_K_1e-10_m3_C": {"with_the_phonons'_scattering": {"r²SCAN": -0.399, "PBEsol": -0.389, "RPBE": -0.477}, "equal_mean_free_paths": {"r²SCAN": -0.357, "PBEsol": -0.358, "LAK": -0.35, "HSE06": -0.375}, "equal_relaxation_times": {"r²SCAN": -0.452, "PBEsol": -0.453, "LAK": -0.444, "HSE06": -0.472}}, "transverse_magnetoresistance_at_100_T_nm_percent": {"r²SCAN": 0.027, "PBEsol": 0.027, "LAK": 0.027, "HSE06": 0.028}}, "structure_in_r²SCAN": {"conventional_cell": {"lengths_A": [3.2341, 3.2341, 11.1982], "angles_deg": [90.0, 90.0, 90.0]}, "primitive_vectors_A": [[-1.6171, 1.6171, 5.5991], [1.6171, -1.6171, 5.5991], [1.6171, 1.6171, -5.5991]], "fractional_sites": [["Hf", 0.3416, 0.3416, 0.0], ["Hf", 0.6584, 0.6584, 0.0], ["Zn", 0.0, 0.0, 0.0]]}, "notes_on_the_results": {"doubts": ["In HSE06 the program warned of a possible lower state, with a gap or unpaired spins, though true metals can get that warning too. None was searched for."]}, "run_times": ["r²SCAN relaxation of the crystal, with a search for lower electronic states, in our DFT code (3 atoms): 206 s on 32 vCPUs (AMD EPYC).", "r²SCAN Fermi sheets at 295 K, with their orbits in a magnetic field, in our DFT code (3 atoms): 78 s on 16 vCPUs (Intel Xeon).", "r²SCAN Fermi sheets at 0 K, with their orbits in a magnetic field, in our DFT code, 2 runs (3 atoms): 67 to 81 s each on 16 vCPUs (Intel Xeon).", "PBEsol Fermi sheets at 295 K, with their orbits in a magnetic field, in our DFT code (3 atoms): 65 s on 16 vCPUs (Intel Xeon).", "LAK Fermi sheets at 295 K, with their orbits in a magnetic field, in our DFT code (3 atoms): 99 s on 16 vCPUs (Intel Xeon).", "HSE06 Fermi sheets at 295 K, with their orbits in a magnetic field, in our DFT code (3 atoms): 71 s on 16 vCPUs (AMD EPYC).", "r²SCAN with spin–orbit coupling Fermi sheets at 295 K, with their orbits in a magnetic field, in our DFT code (3 atoms): 83 s on 16 vCPUs (AMD EPYC).", "r²SCAN phonons and their Hall coefficient, in our DFT code (3 atoms): 6,443 s on 32 vCPUs (Intel Xeon).", "PBEsol relaxation of the crystal, with a search for lower electronic states, in our DFT code (3 atoms): 161 s on 32 vCPUs (AMD EPYC).", "PBEsol phonons and their Hall coefficient, in our DFT code (3 atoms): 629 s on 32 vCPUs (AMD EPYC).", "RPBE relaxation of the crystal, with a search for lower electronic states, in our DFT code (3 atoms): 181 s on 32 vCPUs (AMD EPYC).", "RPBE phonons and their Hall coefficient, in our DFT code (3 atoms): 1,472 s on 32 vCPUs (Intel Xeon)."]}